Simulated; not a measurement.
{"formula": "RbI", "space_group": "Fm-3m", "property": "the elastic constants, and the bulk, shear and Young's moduli", "method": {"name": "small strains, starting from the crystal as relaxed in LDA", "program": "our DFT code", "run_in": "LDA", "as_run": ["Our DFT code strained the relaxed crystal, in LDA."], "in_general": "The cell is strained slightly along each independent direction, its atoms are relaxed, and the elastic constants are read from the stresses, in the ground state's own method and magnetic order. The moduli are Hill's means for a dense polycrystal at 0 K. They say how a perfect crystal gives at first, and nothing of when it yields or breaks. Our DFT code, VASP or ABINIT gives the forces and stresses, and our own scripts fit the constants to them. Outside our DFT code they also relax the atoms, and they correct VASP's stress for its cutoff."}, "notes": ["Our DFT code strained the relaxed crystal, in LDA."], "caution": "Some of these results are doubtful; see the notes after them.", "values": {"bulk_modulus_in_GPa": 15, "shear_modulus_in_GPa": 6, "Young's_modulus_in_GPa": 16}, "structure": {"cell": {"a": 7.105}, "sites": [["Rb", "4a", 0, 0, 0], ["I", "4b", 0.5, 0.5, 0.5]], "relaxed_in": "LDA", "starting_structure": "a measured one from the Crystallography Open Database"}, "notes_on_the_results": {"notes": ["Elastic constants in GPa (atoms relaxed under strains of about 1%): C₁₁ = 37.7, C₁₂ = 3.2, C₄₄ = 2.7.", "A polycrystal, by Hill's mean: bulk modulus 14.7 GPa, shear modulus 6.3 GPa, Young's modulus 16.5 GPa, Poisson's ratio 0.31. The crystal is so anisotropic that the mean is only a rough guide, since Reuss's and Voigt's bounds put the shear modulus between 4.0 and 8.5 GPa."]}, "run_times": {"this_calculation": ["Our DFT code, LDA relaxation in a fixed cell for the elastic constants, 2 runs (2 atoms, 6×6×6 k-mesh, 1 step): 4 s each on 4 vCPUs (Intel Xeon)."]}}